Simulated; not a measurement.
{"formula": "C10H10Cl6OZr", "space_group": "P-1", "property": "band gap", "method": {"name": "HSE06, without phonons or spin–orbit coupling, but for the values that name the coupling", "program": "dft", "known_error": ""}, "notes": ["HSE06's band edges were sought on its k-mesh, at points where the ground state's bands lie at or near their edges, and where its own levels pointed to a narrower gap. So a place that symmetry doesn't fix is usually taken from those bands, and is only rough.", "Coordinates of k are in the reciprocal axes of the conventional cell."], "values": {"band_gap_eV": 3.68, "gap_type": "indirect", "valence_top_at": "zone-boundary point k = (0.5, 0, 0.5)", "conduction_bottom_at": "zone-boundary point k = (0.5, 0.5, 0.5)", "least_direct_gap_eV": 3.71, "least_direct_gap_at": "near k = (0.53, 0.25, 0.29)", "band_gap_with_spin_orbit_eV": 3.68}, "structure": {"cell": {"a": 9.188, "b": 9.608, "c": 9.963, "alpha": 65.28, "beta": 74.63, "gamma": 85.19}, "sites": [["Zr", "2i", 0.1698, 0.1587, 0.4218], ["H", "2i", 0.0422, 0.1658, 0.8322], ["H", "2i", 0.105, 0.1791, 0.0557], ["H", "2i", 0.1819, 0.7053, 0.2509], ["H", "2i", 0.1646, 0.4686, 0.7366], ["H", "2i", 0.2701, 0.6375, 0.6145], ["H", "2i", 0.3147, 0.4184, 0.9132], ["H", "2i", 0.352, 0.5684, 0.1143], ["H", "2i", 0.4174, 0.5907, 0.7921], ["H", "2i", 0.3957, 0.9176, 0.1987], ["H", "2i", 0.4946, 0.9087, 0.3365], ["C", "2i", 0.0061, 0.2328, 0.018], ["C", "2i", 0.0294, 0.774, 0.1054], ["C", "2i", 0.0803, 0.6641, 0.7763], ["C", "2i", 0.0899, 0.6867, 0.9068], ["C", "2i", 0.1574, 0.7009, 0.1522], ["C", "2i", 0.2086, 0.5726, 0.7334], ["C", "2i", 0.2196, 0.6153, 0.9513], ["C", "2i", 0.2535, 0.6224, 0.0761], ["C", "2i", 0.3029, 0.541, 0.8486], ["C", "2i", 0.4896, 0.8709, 0.2492], ["O", "2i", 0.0215, 0.2875, 0.2932], ["Cl", "2i", 0.0815, 0.9386, 0.3635], ["Cl", "2i", 0.204, 0.3537, 0.4982], ["Cl", "2i", 0.302, 0.964, 0.5859], ["Cl", "2i", 0.3418, 0.0629, 0.8989], ["Cl", "2i", 0.3722, 0.2257, 0.1959], ["Cl", "2i", 0.4675, 0.6677, 0.3356]], "relaxed_in": "r²SCAN+rVV10", "starting_structure": "a measured one from the Crystallography Open Database"}, "ground_state": {"method": "r²SCAN+rVV10", "program": "dft", "energy_above_hull_meV_per_atom": 117, "band_gap_eV": 2.98, "magnetic_order": "none"}, "notes_on_the_results": {"notes": ["Spin–orbit coupling doesn't change the gap in r²SCAN on this structure, and so is taken not to change HSE06's."]}, "run_times": {"this_property": ["HSE06 single point with band energies (56 atoms, 12 k-points, bands at 7 k-points): 87 s on 32 vCPUs (Intel Xeon).", "r²SCAN single point, 2 runs (56 atoms): 10 s (18 k-points) and 21 s (60 k-points) on 16 vCPUs (AMD EPYC).", "r²SCAN single point with band energies, 2 runs (56 atoms, 18 k-points): 28 s (bands at 70 k-points) and 32 s (bands at 59 k-points) on 16 vCPUs (AMD EPYC).", "r²SCAN+SOC single point with band energies (56 atoms, 18 k-points, with a search for the band edges over many further k-points): 58 s on 16 vCPUs (AMD EPYC).", "Together these used 86 vCPU-minutes.", "Of these, the runs added for a study of the band edges with spin–orbit coupling (methods run: r²SCAN, r²SCAN+SOC) used 40 vCPU-minutes.", "A calculation may also rest on runs that weren't added for it."]}}